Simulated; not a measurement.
{"formula": "GaAl3P4", "space_group": "P-43m", "property": "a dopant's or impurity's charge states, levels and formation energy", "of": {"defect": "Gd on Ga's site"}, "series": ["Guests on Ga's site in GaAl3P4 (P-43m)", "Gd on Ga's site in different crystals"], "results": {"r²SCAN": {"method": {"name": "r²SCAN supercell at one k-point, searched from several starting structures in PBEsol, corrected for its size, and set against HSE06's band edges, with the energies of the states that are stable or nearly so from a larger supercell of 96 atoms, with the 4f electrons of Gd held in the core, as many as Gd³⁺ has", "program": "VASP 6.6.1 for the supercells and the alignment of the band edges, and our DFT code for the host's permittivities, gap in HSE06 and competing phases, with our own scripts for the search, the relaxations and the size correction", "known_error": "As it's run here, against 16 measured levels of s and p elements on a site (12 in Si or Ge), this method was 0.09 eV off on average, or 7% of the gap (34% at worst), where guessing mid-gap is 31% off. That passed our mark. It gave no value for 2 more. The tests of the method as it's run here weren't blind: the calculation, and our rules for which values count, were refined after results on those cases had been seen, though nothing was fitted to them. Any level at which the 4f shell of Gd gains or loses an electron is missing, and so is any charge that needs one. Formation energies were checked only for 8 interstitial 3d metals in Si, and were 0.43 eV (16%) from measured ones on average, and mostly too low.", "formation_energies": "They are VASP's, all raised by 0.07 eV, which is our DFT code's difference from it on single points at a charge of 0, each with its own elements. That is because VASP's PAW files here are lighter."}, "values": {"host_band_gap_in_HSE06_eV": 2.31, "stable_charges": [0], "transition_levels": [], "formation_energy_with_fermi_level_at_valence_band_top_eV": {"+1": 2.69, "0": 2.31}, "formation_energy_with_fermi_level_in_mid_gap_eV": 2.31, "growth_for_these_energies": {"favours_the_defect": "most", "chemical_potentials_from_elements_at_0_K_eV": {"Gd": -2.64, "Ga": 0.0}, "in_equilibrium_with": ["solid GaP from the Materials Project", "solid GdP from the Materials Project"]}}, "bader_charges": {"method": "Bader's partition of r²SCAN's density in our DFT code, on VASP's structures and spins, in units of e. They are usually much smaller than formal charges.", "by_the_cell's_charge": {"0": {"guest": 1.73, "atom_that_it_replaces": 0.92, "nearest_neighbours": [{"element": "P", "count": 4, "mean_charge": -2.1, "in_the_perfect_crystal": -1.89}]}}}, "second_code": {"method": "Our DFT code repeated the stable states in r²SCAN as single points on VASP's structures and spins, with its own PAW files and its own energies of the elements. It then searched each for a lower electronic state, with the spin free and the atoms held. The structures, the band edges, any change in a larger supercell and any hydrogen-like estimate are taken from the first calculation, so those aren't checked.", "formation_energy_from_the_elements_in_mid_gap": {"VASP_eV": -0.4, "dft_eV": -0.33, "difference_as_percent": 17.4}, "search_by_charge": {"0": "It found no state more than 0.05 eV lower."}}}, "HSE06": {"method": {"name": "HSE06 supercell at one k-point, with the atoms relaxed from where r²SCAN left them after a search in PBEsol, and corrected for its size, with r²SCAN's changes of energy in a larger supercell of 96 atoms, with the 4f electrons of Gd held in the core, as many as Gd³⁺ has", "program": "Our DFT code, after the semilocal runs in VASP 6.6.1, with our own scripts for the search, the relaxations and the size correction", "known_error": "As it's run here, against 18 measured levels of s and p elements on a site (13 in Si or Ge), this method was 0.08 eV off on average, or 9% of the gap (36% at worst), and mostly too high, where guessing mid-gap is 32% off. That passed our mark. The tests of the method as it's run here weren't blind: the calculation, and our rules for which values count, were refined after results on those cases had been seen, though nothing was fitted to them. Any level at which the 4f shell of Gd gains or loses an electron is missing, and so is any charge that needs one."}, "values": {"host_band_gap_eV": 2.31, "stable_charges": [0], "transition_levels": []}}, "DD-RSH-CAM": {"method": {"name": "DD-RSH-CAM supercell at one k-point, with the atoms relaxed from where r²SCAN left them after a search in PBEsol, and corrected for its size, with r²SCAN's changes of energy in a larger supercell of 96 atoms, with the 4f electrons of Gd held in the core, as many as Gd³⁺ has", "program": "Our DFT code, after the semilocal runs in VASP 6.6.1, with our own scripts for the search, the relaxations and the size correction", "known_error": "As it's run here, against 16 measured levels of s and p elements on a site (13 in Si or Ge), this method was 0.10 eV off on average, or 10% of the gap (42% at worst), and mostly too high, where guessing mid-gap is 31% off. That passed our mark. It gave no value for 2 more. The tests of the method as it's run here weren't blind: the calculation, and our rules for which values count, were refined after results on those cases had been seen, though nothing was fitted to them. Any level at which the 4f shell of Gd gains or loses an electron is missing, and so is any charge that needs one."}, "values": {"host_band_gap_eV": 2.46, "stable_charges": [0], "transition_levels": []}}}, "agreement": "The functionals r²SCAN, HSE06 and DD-RSH-CAM agree that this defect stays neutral, with no donor or acceptor level. These results aren't independent: the hybrids start from r²SCAN's structures and spins, or from each other's, and try no other charge, and r²SCAN takes HSE06's band edges.", "formation_energy_from_the_elements_in_mid_gap": {"about": "The guest comes from its element at 0 K, and any atom that it replaces returns to its own, so no compound limits their chemical potentials. The Fermi level is in the middle of HSE06's gap, and each method has its own lowest charge there. The elements have r²SCAN's structures and magnetic orders in each method, but for weak moments and moves worth under 0.05 eV, and any change that r²SCAN found in a larger supercell is added in each. Unless it's noted otherwise, the r²SCAN and rev-vdW-DF2 values are VASP's, shifted by our DFT code's difference from it on single points in r²SCAN. The HSE06 value comes from the same code and supercells as its levels, with no dispersion forces. The rev-vdW-DF2 value comes from single points in VASP on r²SCAN's structures and spins, at each charge within 0.5 eV of the lowest in r²SCAN. HSE06's and rev-vdW-DF2's formation energies haven't been checked against measurements. The 4f electrons of Gd are held in the core, in the metal too, which may move all these values alike by some tenths of an eV.", "r²SCAN": {"program": "VASP, shifted towards our DFT code", "charge": 0, "energy_eV": -0.33}, "HSE06": {"program": "our DFT code", "charge": 0, "energy_eV": -0.28, "by_charge_with_fermi_level_at_valence_band_top_eV": {"0": -0.28}}, "rev-vdW-DF2": {"program": "VASP, shifted towards our DFT code", "charge": 0, "energy_eV": -0.04}, "agreement": {"on_the_sign": "too near zero to tell", "spread_eV": 0.29, "spread_as_percent_of_the_mean_size": 134}}, "explaining_quantities": {"about": "These are for the first supercell, and the charges that came out stable, except those whose energy is only an estimate. Each functional relaxes from the last one's structure, and stops once it's predicted to gain under 8 meV more (16 in r²SCAN, after its first step), so distances may be a few hundredths of an Å off its own minimum, or still the last one's. One k-point can split bonds that should be equal, by as much as 6% for a soft centre in a narrow gap, and so a splitting of that size doesn't show a real distortion. A guest's move off its site may be false too. Orbitals are Kohn–Sham ones at the supercell's one k-point, which misses the band edges, and count from that functional's own valence-band top with no correction for the cell's charge, so they aren't transition levels. The nearest atoms needn't all be bonded.", "host_band_edges_on_r²SCAN's_structure_with_the_mean_potentials_aligned": {"r²SCAN": {"valence_band_top_eV": 0.0, "conduction_band_bottom_eV": 1.94}, "HSE06": {"valence_band_top_eV": -0.29, "conduction_band_bottom_eV": 2.02}}, "host_static_permittivity_in_r²SCAN_principal_values": [10.0, 10.0, 10.0], "r²SCAN": {"moments_and_shares": "within VASP's atomic spheres", "nearest_atoms_of_the_replaced_atom_Å": {"P": [2.37, 2.37, 2.37, 2.37]}, "by_charge": {"0": {"nearest_atoms_Å": {"P": [2.68, 2.68, 2.68, 2.68]}, "guest_off_its_site_Å": 0.03, "largest_move_of_a_host_atom_Å": 0.33, "the_cell's_moment_μB": 0, "highest_filled_orbital": {"eV": -0.34, "percent_on_the_guest": 19}, "lowest_empty_orbital": {"eV": 2.35, "percent_on_the_guest": 16}}}}, "HSE06": {"moments_and_shares": "Hirshfeld's and Voronoi's, in our DFT code", "nearest_atoms_of_the_replaced_atom_Å": {"P": [2.37, 2.37, 2.37, 2.37]}, "by_charge": {"0": {"nearest_atoms_Å": {"P": [2.65, 2.65, 2.66, 2.66]}, "guest_off_its_site_Å": 0.04, "largest_move_of_a_host_atom_Å": 0.3, "the_cell's_moment_μB": 0, "highest_filled_orbital": {"eV": -0.41, "percent_on_the_guest": 6}, "lowest_empty_orbital": {"eV": 2.75, "percent_on_the_guest": 4}}}}, "DD-RSH-CAM": {"moments_and_shares": "Hirshfeld's and Voronoi's, in our DFT code", "nearest_atoms_of_the_replaced_atom_Å": {"P": [2.38, 2.38, 2.38, 2.38]}, "by_charge": {"0": {"nearest_atoms_Å": {"P": [2.67, 2.67, 2.67, 2.67]}, "guest_off_its_site_Å": 0.03, "largest_move_of_a_host_atom_Å": 0.31, "the_cell's_moment_μB": 0, "highest_filled_orbital": {"eV": -0.38, "percent_on_the_guest": 7}, "lowest_empty_orbital": {"eV": 2.91, "percent_on_the_guest": 4}}}}}, "structure": {"host": {"relaxed_in": "r²SCAN", "relaxed_by": "our DFT code", "cell": {"a": 5.473}, "sites": [["Ga", "1a", 0, 0, 0], ["Al", "3c", 0, 0.5, 0.5], ["P", "4e", 0.2502, 0.2502, 0.2502]], "starting_structure": "an ordered model of a disordered alloy, made by putting other elements into a structure from the Materials Project or the Crystallography Open Database and relaxing it with the learned potential PET-OMat"}, "defect_in_r²SCAN": {"supercell_vectors_Å": [[-5.473, -5.473, 5.473], [-5.473, 5.473, 5.473], [-5.473, 0.0, -10.945]], "the_16_nearest_atoms_from_the_guest_by_charge_Å": {"0": [["P", 1.56, 1.52, 1.55], ["P", -1.55, 1.52, -1.57], ["P", -1.53, -1.6, 1.52], ["P", 1.53, -1.59, -1.53], ["Al", -2.78, -0.05, 2.75], ["Al", 0.02, 2.76, 2.78], ["Al", -2.79, 2.76, -0.02], ["Al", 2.79, -0.05, -2.77], ["Al", 2.8, 2.76, 0.01], ["Al", -0.01, 2.76, -2.8], ["Al", 2.79, -0.03, 2.79], ["Al", -2.78, -0.03, -2.81], ["Al", 0.0, -2.83, 2.78], ["Al", -2.78, -2.83, -0.01], ["Al", 2.79, -2.83, -0.01], ["Al", 0.0, -2.83, -2.8]]}}}, "notes": {"on all the methods": ["Charges from +2 to −2 were calculated, in a supercell of 48 atoms whose images lie 9.5 Å apart. There, at one mean-value k-point, away from Γ, VASP relaxed 27 defect structures with PBEsol, and then, with r²SCAN, the best at each charge that the defect held. A relaxation stops, often at its first step in the second functional, once it is predicted to gain under 4 meV more in the first or 8 meV in the second (16 after its first step), and that gain is counted. One that runs out of steps may have up to 50 meV left. The size correction (after Kumagai and Oba) uses a static permittivity of 10.0. Of the structures in PBEsol, 8 began from random distortions, at charges of +1 and 0. Where PBEsol left other forms near the best there, the lowest few were relaxed in r²SCAN too. Last, two in PBEsol began from the best structure of a nearby charge. That stage found no clearly lower state that is counted.", "The 4f electrons of Gd are held in the core, so any band edge, level or trapping that they would bring is left out.", "An electron that might trap itself beside it wasn't sought.", "Only the nearest neighbours are listed, so longer bonds may be left out.", "Every value leaves out spin–orbit coupling, which in r²SCAN narrows the host's gap by 0.02 eV (1%).", "The host was relaxed with its symmetry kept. On a coarser k-mesh that both codes took, VASP's gap with the supercell's PAW files differs from our DFT code's in HSE06 by +0.003 eV (+0.1%), and in DD-RSH-CAM by +0.009 eV (+0.4%).", "DD-RSH-CAM's share of exact exchange comes from the electronic permittivity in r²SCAN, and wasn't made self-consistent. Fitted to the screening in the random-phase approximation on r²SCAN's bands, its inverse range is 1.24 Å⁻¹.", "The search can still miss a lower structure. In 91 settled defects of a random sample, twelve further random starting structures at each charge that they held lowered the least energy at some Fermi level by over 0.1 eV in 11, in r²SCAN's first supercell. The median of those falls was 0.4 eV (17% of the gap), and the largest 1.9 eV. Counting unstable charges too, 27 of 424 states fell by over 0.1 eV. This record's values include no such further random structures.", "To scale any error here, 0.1 eV is 4.3% of this crystal's gap in HSE06. The tests and other runs of ours that the methods' notes cite mostly used earlier builds of the programs."], "on r²SCAN": ["Aligned by the mean electrostatic potential, HSE06's valence-band top lies 0.29 eV below r²SCAN's, and its conduction-band bottom 0.08 eV above r²SCAN's, whose gap is 1.94 eV with the supercell's settings. Unless it is said below, a deep level stays put while those edges move, so its depth changes by that edge's shift.", "With r²SCAN, VASP also relaxed the states that are stable or nearly so in a larger supercell, of 96 atoms whose images lie 13.4 Å apart, and corrected them likewise. That changed their energies by +0.03 eV at 0. The results include those changes, while the structures are the first cell's. Any other charge takes the change of the nearest one that was repeated. Counting from the valence-band top, the first cell alone gave no level in the gap.", "The defect is neutral at every Fermi level, with no level in the gap. No positive state was found to be stable in the gap (though the crossing (+1/0) lies only 0.38 eV inside the valence band).", "At a charge of 0, it has 4 P at 2.68 Å, where Ga had 4 P at 2.37 Å.", "These energies put the crystal 3 meV per atom above its competing phases of other formulas, which is within the functional's error, so it is taken as level with them, which narrows the chemical potentials' range or fixes them.", "With the Fermi level at the valence-band top, the formation energy is 3.45 eV at a charge of +2 and 8.16 eV at −2. By these runs those charges are never stable, and in a larger cell the defect may not keep them.", "The supercell's shape and volume were held, and the strain around this Gd reaches its images, so the formation energies may be too high or too low.", "At a charge of +1, where it isn't stable, the last carriers may be the band's own, which only so small a cell holds near the defect.", "The chemical potentials rest on energies at 0 K in r²SCAN, by our DFT code, of the elements, the host and any competing phases, each relaxed within its symmetry and searched for lower magnetic states in small cells. Those phases were picked from lists of known and predicted crystals by earlier calculations and learned potentials' estimates, so one may have been missed. Unmeasured cells that seem to be only the host with a little of the guest weren't counted.", "The formation energy depends only on the difference between the two chemical potentials, and other pairs may give the same.", "In our DFT code's runs too the 4f electrons of Gd were held in the core, which can put a potential that is counted from the metal some tenths of an eV off."], "on HSE06": ["Our DFT code then relaxed the perfect cell and four of the defect's structures in HSE06, on the same lattice. The perfect cell's atoms hardly moved. The valence-band top and the gap of 2.31 eV are HSE06's by our DFT code for the crystal's own cell, whose atoms were relaxed likewise, but on a k-mesh and with its symmetry kept. That hardly changed the gap.", "At each structure's end our DFT code searched for a lower electronic state, with the net spin free. The atoms were held in that search, so it can miss a state that is lower only once they have moved. For the states that count it found none more than 0.03 eV lower.", "With r²SCAN, VASP also relaxed the states that are stable or nearly so in a larger supercell, of 96 atoms whose images lie 13.4 Å apart, and corrected them likewise. That changed their energies by +0.03 eV at 0. HSE06 wasn't run in that cell, and its energies at those charges are given the same changes. Any other charge takes the change of the nearest one that was repeated.", "The defect is neutral at every Fermi level, with no level found in the gap. No positive state was found to be stable in the gap (though the crossing (+1/0) lies only 0.27 eV inside the valence band). No negative state was found to be stable in the gap.", "Counting from the valence-band top, the study from r²SCAN's energies, in the same gap, has no level in the gap.", "At a charge of 0, it has 4 P at 2.66 Å, where Ga had 4 P at 2.37 Å.", "The defect's own relaxation in HSE06 gained 0.02 eV at +2, 0.01 eV at +1, 0.00 eV at 0 and 0.01 eV at −2."], "on DD-RSH-CAM": ["Our DFT code then relaxed the perfect cell and four of the defect's structures in DD-RSH-CAM, on the same lattice. The perfect cell's atoms moved by up to 0.01 Å, which gained 0.01 eV, and the defect's structures were given the same moves beforehand. The valence-band top and the gap of 2.46 eV are DD-RSH-CAM's by our DFT code for the crystal's own cell, whose atoms were relaxed likewise, but on a k-mesh and with its symmetry kept. That widened the gap by 0.01 eV. DD-RSH-CAM's share of exact exchange falls from 100% at short range to 13% at long range, which is the inverse of the crystal's electronic permittivity, and is half way between at 0.4 Å.", "At each structure's end our DFT code searched for a lower electronic state, with the net spin free. The atoms were held in that search, so it can miss a state that is lower only once they have moved. At a charge of +2 the state that counts is that search's, with opposed moments and no net spin, and lies 0.07 eV below the state with two unpaired electrons from which the search began, which is part of its gain on relaxing.", "With r²SCAN, VASP also relaxed the states that are stable or nearly so in a larger supercell, of 96 atoms whose images lie 13.4 Å apart, and corrected them likewise. That changed their energies by +0.03 eV at 0. DD-RSH-CAM wasn't run in that cell, and its energies at those charges are given the same changes. Any other charge takes the change of the nearest one that was repeated.", "The defect is neutral at every Fermi level, with no level found in the gap. No positive state was found to be stable in the gap (though the crossing (+1/0) lies only 0.13 eV inside the valence band). No negative state was found to be stable in the gap (though the crossing (0/−2) lies only 0.44 eV inside the conduction band).", "Counting from the valence-band top, the study from r²SCAN's energies, in HSE06's gap of 2.3 eV, has no level in the gap.", "At a charge of 0, it has 4 P at 2.67 Å, where Ga had 4 P at 2.38 Å.", "At a charge of +2 it can rearrange, but the best such structure that was found misses being stable by 0.50 eV where it comes nearest: it has 4 P at 2.70 to 2.73 Å, where Ga had 4 P at 2.38 Å, and lies 0.6 Å off the site.", "The defect's own relaxation in DD-RSH-CAM gained 0.10 eV at +2, 0.01 eV at +1, 0.01 eV at 0 and 0.02 eV at −2."]}, "run_times": ["HSE06 single point, with a search for lower states, in our DFT code (48 atoms): 94 s on 8 vCPUs (AMD EPYC).", "HSE06 relaxation, with a search for lower states, in our DFT code, 5 runs (48 atoms): 35 to 687 s each on 8 vCPUs (AMD EPYC, Intel Xeon).", "HSE06 band edges of the host in our DFT code, 2 runs (8 atoms): 5 to 7 s each on 16 vCPUs (AMD EPYC).", "HSE06 relaxation of the host's own cell in our DFT code (8 atoms): 13 s on 8 vCPUs (AMD EPYC).", "DD-RSH-CAM single point, with a search for lower states, in our DFT code (48 atoms): 131 s on 8 vCPUs (AMD EPYC).", "DD-RSH-CAM relaxation, with a search for lower states, in our DFT code, 5 runs (48 atoms): 70 to 842 s each on 8 vCPUs (AMD EPYC, Intel Xeon).", "DD-RSH-CAM band edges of the host in our DFT code, 2 runs (8 atoms): 6 to 8 s each on 16 vCPUs (AMD EPYC).", "DD-RSH-CAM relaxation of the host's own cell in our DFT code (8 atoms): 17 s on 8 vCPUs (AMD EPYC).", "HSE06 single point of a reference in our DFT code, 2 runs (2 to 4 atoms): 19 to 39 s each on 8 vCPUs (AMD EPYC).", "r²SCAN single point, with a search for lower states, in our DFT code, 2 runs (48 atoms): 29 to 62 s each on 8 vCPUs (AMD EPYC, Intel Xeon).", "r²SCAN single point of a reference in our DFT code, 2 runs (2 to 4 atoms): 4 s each on 8 vCPUs (AMD EPYC)."]}